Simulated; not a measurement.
{"material": "amorphous Si₄₅Te₅₅", "family": "selector and phase-change alloys", "design": {"base": "Te", "second": "Si", "second_percent": 45, "third": null, "third_percent": 0, "fourth": null, "fourth_percent": 0}, "nominal_atomic_percent": {"Si": 45.0, "Te": 55.0}, "method": "A learned potential (a NEP) cooled 6 melts of about 100 atoms (starting temperature 1200 K) at 0.7 K/ps, under 0.3 GPa, and another, PET-MAD, annealed them. r²SCAN+rVV10 then relaxed each glass's atoms and volume at 0 K. The melts were cooled under a load, which was chosen to bring six trial glasses near their measured densities. So fast a quench leaves more disorder than a real glass has, and the composition may really crystallise or unmix. VASP then calculated the cells in r²SCAN+rVV10 at one k-point, without spin. A cell counts as relaxed if no force is over 0.15 eV/Å. A learned potential proposes how the ions follow a strain or a field, and directions in which it slides are pinned. That can leave one cell's modulus a fifth too high. The moduli are Voigt's averages, an upper bound. Neighbours are counted within 0.4 Å of the sum of their covalent radii but not across four-membered rings, and their means are over the atoms. The mean bond length averages each kind of bond's median. The formation energy is from the elements' crystals and molecules, whose runs had their own cutoff and k-meshes, with no correction. The electrons' responses are plain r²SCAN's. The spectrum is of independent electrons on a finer mesh, with the empty bands raised by HSE06's shift. Tauc's line is fitted where α is 100,000 to 400,000 per cm. The index is at 1550 nm, from that spectrum alone. The index leaves out the defects' absorption, below the Tauc gap or under 0.25 eV in r²SCAN. A nearly gapless cell's index can be a fifth from the others'.", "check_against_measurements": {"summary": "Against measurements on chalcogenide films and glasses, this method's mean error, and its root-mean-square error in a change, were: density 3% low and 4% (32 cases, and 1 with no value); Young's modulus 14% low and 20% (32 cases); index 7% high and 11% (18 cases); dielectric constant κ 4% high and 24% (8 cases, and 2 with no value); Tauc gap 22% low and 29% (27 cases). Over amorphous materials of all sorts, they were 1% high and 2% for 50 bond lengths, and 1% high and 13% for 53 coordination numbers. Between like materials the Tauc gap did no better than predicting no change. There were too few cases to judge dielectric constant κ. No formation energy or thermal conductivity was compared.", "properties": {"density": {"bar": "met", "least_change_taken_as_resolved": "10%"}, "Young's modulus": {"bar": "missed, with an error in a change of 20%, against a bar of 13% and 44% for predicting no change", "least_change_taken_as_resolved": "22%"}, "refractive index": {"bar": "missed, with an error in a change of 11%, against a bar of 3.5% and 22% for predicting no change", "least_change_taken_as_resolved": "13%"}, "mean bond length": {"bar": "missed, with an error in a change of 2.7% among films, against a bar of 2% and 22% for predicting no change", "least_change_taken_as_resolved": "4%"}, "mean coordination number": {"bar": "missed, with an error in a change of 13% (15% among films), against a bar of 10% and 69% for predicting no change", "least_change_taken_as_resolved": "17%"}}, "failed": {"Tauc gap, between like materials": "an error in a change of 29%, against a bar of 9% and 24% for predicting no change"}}, "remarks": ["Tauc's line is fitted to the cells' mean r²SCAN spectrum of independent electrons, raised by that much, where α is 100,000 to 400,000 cm⁻¹."], "density_g_per_cm3": {"mean": 4.163, "standard_error": 0.025, "cells": 6}, "youngs_modulus_gpa": {"mean": 23.748, "standard_error": 1.651, "cells": 6}, "refractive_index": {"mean": 3.076, "standard_error": 0.025, "cells": 4}, "static_dielectric_constant": {"mean": 10.998, "standard_error": 0.581, "cells": 3}, "tauc_gap_ev": {"mean": 1.168, "standard_error": 0.048, "cells": 4}, "mean_coordination": {"mean": 2.903, "standard_error": 0.003, "cells": 6}, "mean_bond_length_angstrom": {"mean": 2.499, "standard_error": 0.001, "cells": 6}, "formation_energy_ev_per_atom": {"mean": 0.047, "standard_error": 0.005, "cells": 6}, "reuss_lower_bound_on_youngs_modulus_gpa": 21.099, "neighbours": {"Si": {"Si": {"number": 1.704, "median_distance_angstrom": 2.365}, "Te": {"number": 2.285, "median_distance_angstrom": 2.537}}, "Te": {"Si": {"number": 1.87, "median_distance_angstrom": 2.537}, "Te": {"number": 0.145, "median_distance_angstrom": 2.8}}}, "spectrum": {"note": "Near and below the gap it includes the defect states that so fast a quench leaves.", "photon_energy_ev": [0.2, 0.7, 1.2, 1.7, 2.2, 2.7, 3.2, 3.7, 4.2], "epsilon_2": [0.0, 0.037, 1.135, 2.597, 4.749, 6.91, 8.414, 9.477, 10.901]}, "notes_on_the_results": {"remarks": ["Cell 2 gave no response to a field. Its ε∞ was very uneven or far too large, as a level in the gap can make it, and is left out.", "HSE06's highest filled and lowest empty levels at Γ, which may be a defect's, lie 1.20, 0.88, 1.05, 0.83 eV apart in the cells. It puts the six levels on each side of the gap 0.40 eV further apart, on average, than r²SCAN does.", "The cells' own indices are 3.024, 3.069, 3.067, 3.144, and those cells' mean density is 4.178 g/cm³."]}, "run_times": ["melt and quench on a learned NEP in LAMMPS, and an anneal on PET-MAD-S 1.6, 6 runs (100 atoms): 1,010 to 1,794 s each on 4 vCPUs (AMD EPYC).", "r²SCAN+rVV10 relaxation in VASP, 6 runs (100 atoms): 280 to 1,405 s each on 16 vCPUs (AMD EPYC, Intel Xeon).", "r²SCAN response to a field in VASP, 4 runs (100 atoms): 1,554 to 2,436 s each on 16 vCPUs (AMD EPYC).", "r²SCAN+rVV10 force constants in VASP, 4 runs (100 atoms): 499 to 874 s each on 16 vCPUs (AMD EPYC, Intel Xeon).", "r²SCAN+rVV10 elastic constants in VASP, 6 runs (100 atoms): 802 to 1,145 s each on 16 vCPUs (AMD EPYC, Intel Xeon).", "HSE06 levels in VASP, 4 runs (100 atoms): 128 to 228 s each on 16 vCPUs (AMD EPYC).", "r²SCAN optical spectrum in VASP, 4 runs (100 atoms): 357 to 575 s each on 16 vCPUs (AMD EPYC, Intel Xeon)."]}